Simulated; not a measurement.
{"formula": "Ca4LaO(BO3)3", "space_group": "Cm", "property": "the elastic constants, and the bulk, shear and Young's moduli", "method": {"name": "small strains, starting from the crystal as relaxed in SCAN", "program": "VASP 6.6.1", "run_in": "SCAN", "as_run": ["VASP strained the relaxed crystal, in SCAN."], "in_general": "The cell is strained slightly along each independent direction, its atoms are relaxed, and the elastic constants are read from the stresses, in the ground state's own method and magnetic order. The moduli are Hill's means for a dense polycrystal at 0 K. They say how a perfect crystal gives at first, and nothing of when it yields or breaks. Our DFT code, VASP or ABINIT gives the forces and stresses, and our own scripts fit the constants to them. Outside our DFT code they also relax the atoms, and they correct VASP's stress for its cutoff."}, "notes": ["VASP strained the relaxed crystal, in SCAN."], "caution": "Some of these results are doubtful; see the notes after them.", "values": {"bulk_modulus_in_GPa": null, "shear_modulus_in_GPa": null, "Young's_modulus_in_GPa": null}, "structure": {"cell": {"a": 8.125, "b": 15.995, "c": 3.618, "beta": 101.36}, "sites": [["Ca", "4b", 0, 0.1145, 0], ["Ca", "4b", 0.1288, 0.3187, 0.3394], ["La", "2a", 0.3523, 0, 0.6637], ["B", "2a", 0.7413, 0, 0.3761], ["B", "4b", 0.313, 0.1957, 0.7588], ["O", "2a", 0.1739, 0, 0.0816], ["O", "2a", 0.5684, 0, 0.2778], ["O", "4b", 0.1604, 0.1684, 0.5592], ["O", "4b", 0.3219, 0.2706, 0.9462], ["O", "4b", 0.3263, 0.4251, 0.425], ["O", "4b", 0.4558, 0.1483, 0.7651]], "relaxed_in": "SCAN", "starting_structure": "a measured one from the Crystallography Open Database"}, "notes_on_the_results": {"notes": ["Stiffness: no reliable result. Two cells with opposite strains lie on average 0.08 meV per atom lower than they would if their stress were linear in the strain, so the stresses give no reliable elastic constants. That happens where the atoms are about to shift off their places, and any strain of that kind tips them.", "A linear fit to the stresses all the same gives, in GPa, C₁₁ = 156, C₁₂ = 69.0, C₁₃ = 88.5, C₂₂ = 167, C₂₃ = 69.6, C₃₃ = 162, C₄₄ = 33.9, C₅₅ = 38.7, C₆₆ = 51.7, C₁₅ = 1.0, C₂₅ = 1.5, C₃₅ = 3.6, C₄₆ = 7.0 (atoms relaxed under strains of about 1%, x along a and y in the plane of a and b). Hill's mean of those gives a bulk modulus of 104 GPa and a shear modulus of 41.2 GPa. These numbers may be far off, and don't count as results."]}, "run_times": {"this_calculation": ["The learned potential PET-OMat, finite-difference Hessian to precondition DFT's relaxation, 9 runs (18 atoms): 10 to 16 s each on 4 vCPUs (Intel Xeon), summing to 2.0 min.", "VASP, SCAN relaxation in a fixed cell for the elastic constants, 9 runs (18 atoms, 81 k-points): from 7.2 min (5 steps) to 36 min (16 steps) on 16 vCPUs, summing to 3.1 h.", "Together these used 50 vCPU-hours."]}}